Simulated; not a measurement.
{"formula": "FeNiRhGa", "space_group": "F-43m", "property": "orbital make-up of the electronic states", "method": {"name": "r²SCAN, with Löwdin's projections of the states", "program": "our DFT code", "known_error": "In our tests on 61 crystals, our DFT code and VASP agreed within 0.05 eV on a centre and 1 point on a share nine times in ten, but another choice of orbitals often changes a share by 10 to 60% of itself, and typically moves a centre by 0.1 eV, or by 0.3 for an early metal's d and 0.7 for a metal's p."}, "notes": ["Our DFT code projects the states on free atoms' orbitals, made orthogonal by Löwdin's method, and our own script averages over energy, so counts and shares are approximate.", "A shell's centre is the mean energy of the middle 80% of its filled states, over all its element's atoms, and its marks are the means around their 10% and 90% points. Its count includes its share of the bonds, so a formally empty shell has one too.", "Energies are from the Fermi level, and states are counted down to −12 eV, or −17 for Ga 4s and Ga 4p. A shell may have gaps between its marks, so its centre is a mean and needn't be a level. Weight in a distant band can pull a mark far out, and the centre too.", "Densities of states are of both spins, and are converged to about 5%, except beside narrow peaks and in dips. Those at the Fermi level are averaged over about 0.1 eV, so beside a steep edge they take in its tail.", "The rest of the states lies in shells that aren't named, such as most elements' outer s, or in no orbital, as between the atoms. Most metals' empty p shells aren't projected on, so their neighbours' counts and shares take in part of that weight.", "The remaining notes are on the crystal's structure and ground state.", "r²SCAN puts the magnetic metals Cr, Fe and Co too low in energy beside many of their compounds, so one that has been made can seem unstable, most of all where that element is among its competing phases.", "r²SCAN can give a metal moments that are too large, or that the real one lacks, and can choose the wrong order."], "structure": {"cell": {"a": 5.871}, "sites": [["Fe", "4a", 0, 0, 0], ["Ni", "4c", 0.25, 0.25, 0.25], ["Rh", "4d", 0.75, 0.75, 0.75], ["Ga", "4b", 0.5, 0.5, 0.5]], "relaxed_in": "r²SCAN", "starting_structure": "a calculated one from the Open Quantum Materials Database"}, "values": {"filled_shells": {"Fe 3d": {"electrons_per_atom": 6.5, "centre_eV": -3.84, "lower_mark_eV": -5.6, "upper_mark_eV": -1.5}, "Ni 3d": {"electrons_per_atom": 8.9, "centre_eV": -2.29, "lower_mark_eV": -4.0, "upper_mark_eV": -1.1}, "Rh 4d": {"electrons_per_atom": 8.4, "centre_eV": -3.33, "lower_mark_eV": -5.6, "upper_mark_eV": -1.4}, "Ga 4s": {"electrons_per_atom": 1.2, "centre_eV": -7.9, "lower_mark_eV": -9.6, "upper_mark_eV": -3.3}, "Ga 4p": {"electrons_per_atom": 2.6, "centre_eV": -4.29, "lower_mark_eV": -6.8, "upper_mark_eV": -1.4}}, "states_at_the_fermi_level_per_eV_per_atom": 0.98, "mean_states_per_eV_per_atom_in_ranges_from_the_fermi_level": {"−1.5 to 0 eV": 0.52, "−0.3 to 0 eV": 0.92, "0 to 0.3 eV": 0.98, "0 to 1.5 eV": 0.83}, "shares_at_the_fermi_level_percent": {"Ni 3d": 35, "Fe 3d": 31, "Rh 4d": 18, "Ga 4p": 9, "Ga 4s": 1, "the rest": 5}, "states_at_the_fermi_level_per_eV_per_atom_of_its_element": {"Fe 3d": 1.22, "Ni 3d": 1.37, "Rh 4d": 0.72, "Ga 4s": 0.04, "Ga 4p": 0.34}}, "ground_state": {"method": "r²SCAN", "program": "our DFT code", "energy_above_hull_meV_per_atom": 70, "magnetic_order": "ferromagnetic"}, "notes_on_the_results": {"notes": ["Within 1.5 eV of the Fermi level the density of states, per eV and atom and averaged over about 0.1 eV, is highest (1.59) at the lower end of that range. Within 1.5 eV of the Fermi level it is lowest (0.14) at −0.70 eV."]}, "run_times": {"this_property": ["Our DFT code, r²SCAN single point with density of states (4 atoms, 11×11×11 k-mesh, 19×19×19 k-mesh for the density of states, spin-polarised): 55 s on 4 vCPUs (Intel Xeon)."]}}